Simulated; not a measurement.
{"formula": "CeBiFe2O6", "space_group": "Pc", "property": "magnetic ordering temperature, exchange couplings and magnons", "method": {"name": "r²SCAN linear response, with a classical Monte Carlo", "program": "The DFT code and UppASD 6.0.2", "known_error": "On insulators it came within a fifth of the measured ordering temperature for 10 of 16 in our first test, but within a quarter for only 3 of 11 in a second, where it gave 0.5 to 5 times the measured one."}, "notes": ["These values belong to the calculated collinear order, which may well not be the real one, and another order would have others.", "The spins are turned slightly, with all the electrons free to relax, and the energy is mapped on E = −Σ J e·e over pairs of unit vectors, so a positive J favours parallel spins.", "The response is on a k-mesh of 432 points, with 212 empty bands and a smearing of 0.1 eV.", "The response leaves out the U with which the crystal was relaxed.", "The Curie–Weiss temperature is much rougher than an ordering temperature, and can have the wrong sign where couplings compete.", "For Cr, Mn, Fe and Ni, r²SCAN's couplings are about 1.1 to 1.7 times too strong (judging by Alaei et al., arXiv:2504.15764). Classical spins order too low, which partly hides that in the temperature.", "An element's sites are numbered as they come in the structure.", "The remaining notes are on the crystal's structure and ground state.", "In our tests on oxides, the gap in r²SCAN with a U missed measured ones by 0.5 eV on average, and was about as often too wide as too narrow.", "With spin–orbit coupling a gap in r²SCAN+U is usually too narrow, so it needn't be nearer the real one than the gap without.", "r²SCAN+U can choose the wrong magnetic order, or give one to a crystal that really has none."], "caution": "Some of these results are doubtful; see the notes after them.", "structure": {"cell": {"a": 5.468, "b": 5.642, "c": 9.557, "beta": 124.72}, "sites": [["Ce", "2a", 0, 0.2061, 0], ["Bi", "2a", 0.4951, 0.303, 0.485], ["Fe", "2a", 0.2615, 0.2472, 0.7515], ["Fe", "2a", 0.7628, 0.2485, 0.2515], ["O", "2a", 0.051, 0.4405, 0.2266], ["O", "2a", 0.1063, 0.2252, 0.5044], ["O", "2a", 0.4389, 0.2764, 0.0048], ["O", "2a", 0.5153, 0.0442, 0.2994], ["O", "2a", 0.6088, 0.4596, 0.8011], ["O", "2a", 0.9295, 0.0461, 0.7114]], "relaxed_in": "r²SCAN+U (U = 1 eV on Ce and 2.5 eV on Fe)", "starting_structure": "a calculated one from the Alexandria database"}, "values": {"curie_temperature_K": null}, "ground_state": {"method": "r²SCAN+U", "program": "dft", "energy_above_hull_meV_per_atom": 40, "magnetic_order": "ferrimagnetic"}, "notes_on_the_results": {"notes": ["Because of the f moments of Ce, none of the figures below is given as a value.", "In this calculation it is an insulator, with a gap of 0.20 eV. That is judged on a k-mesh, between whose points so narrow a gap may close. Its spins are Fe1 4.73 and Fe2 5.71 μB, with what they induce around them. The moment on Ce (0.83 μB) counts as induced, and not as a spin. Spin–orbit coupling is left out, and the functional describes the f moments of Ce badly, so what follows may be far from the truth.", "The chief couplings in meV, each with the first atom's number of such neighbours and how their spins lie: Fe1–Fe2 +128.6 (2 at 3.93 Å, opposed), +76.3 (1 at 3.93 Å, opposed), −3.0 (3 at 3.93 Å, opposed), −19.9 (1 at 6.73 Å, opposed), +14.2 (2 at 6.73 Å, opposed), −7.2 (1 at 6.73 Å, opposed); Fe2–Fe2 +28.7 (2 at 5.47 Å, parallel), +99.9 (2 at 5.56 Å, parallel), +12.4 (6 at 5.56 Å, parallel); Fe1–Fe1 +59.3 (2 at 5.54 Å, parallel), +22.8 (2 at 5.54 Å, parallel), +18.7 (2 at 5.64 Å, parallel).", "All of one atom's couplings add up to: Fe1 −104, Fe2 +7.08 meV. In such a sum each counts as positive where it favours this order. The model fades them out between 7 and 14 Å, and each sum is of the faded ones, though the chief couplings are given whole. In the model, parallel spins lie 313 meV per spin below this order, with the structure held.", "Cooled in UppASD, the model ends in another collinear order, 310 meV per spin below this order. In that state the Fe1–Fe2 pairs at 3.93 Å that are opposed in this order have a mean cosine of +1.00, and the Fe1–Fe2 pairs at 6.73 Å that are opposed in this order have a mean cosine of +1.00.", "In a classical Monte Carlo (UppASD) the cooled state orders at 1430 K, against 2250 K in mean field. That state isn't the collinear order that was calculated. Couplings from small turns may not hold so far from the calculated order, so they suggest only that turning some spins would lower it. The Curie–Weiss temperature is +2250 K for these classical spins. In a ferrimagnet the Curie–Weiss temperature describes only the susceptibility far above the transition, and says little about the transition itself.", "With the same couplings, quantum spins that all had one S would have mean-field and Curie–Weiss temperatures (S + 1)/S times as large as these classical ones. But the model's moments differ in size, and if the real spins do too, no such factor holds.", "The remaining notes are on the crystal's structure and ground state.", "The crystal's relaxation moved far from the starting structure.", "The crystal's relaxation began in space group P2_1/c with 20 atoms in the primitive cell, and didn't keep that symmetry."]}, "run_times": {"this_property": ["r²SCAN single point (20 atoms, 75 k-points, spin-polarised, light settings): 3.5 min on 16 vCPUs (Intel Xeon).", "r²SCAN single point with exchange couplings (20 atoms, 432 k-points, spin-polarised): 4.5 h on 32 vCPUs (Intel Xeon).", "UppASD, classical Heisenberg Monte Carlo temperature scan with the model's ground state (4 spins and 364 couplings per cell, supercells of some thousands of spins): 43 s on 16 vCPUs (AMD EPYC).", "Together these used 146 vCPU-hours."]}}